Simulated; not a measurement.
{"formula": "Y12Ni6Sb", "space_group": "Im-3", "property": "magnetic ground state among collinear orders", "method": {"name": "r²SCAN", "program": "dft", "known_error": "On metals of V to Ni other than oxides and halides in our tests, it told rightly whether a magnet has a net moment or is an antiferromagnet in 82 of 96, made strong magnets' net moments 14% too large on average, and gave moments to 13 of 22 that have no magnetic order. Its competing phases and elements may have used any of our builds. Put on one zero, their energies agreed within 0.13 meV per atom in nine of ten, but about one magnetic run in fifty ended in another state."}, "notes": ["The moments are spins alone, and a site's is that within a sphere whose radius is about 0.4 of its atom's shortest bond.", "The values with spin–orbit coupling rest on a further run, with no atom moved and the spins started along c. All the others leave it out."], "caution": "Some of these results are doubtful; see the notes after them.", "structure": {"cell": {"a": 9.74}, "sites": [["Y", "24g", 0, 0.1891, 0.3064], ["Ni", "12e", 0.1214, 0, 0.5], ["Sb", "2a", 0, 0, 0]], "relaxed_in": "r²SCAN", "starting_structure": "a calculated one from the Alexandria database"}, "values": {"magnetic_order": "ferromagnetic", "kind_of_order_is_decided_in_this_method": false, "net_moment_μB_per_formula_unit": 1.14, "magnetisation_T": 0.029, "site_moments_μB": {"Ni": 0.05}, "spin_polarisation_at_fermi_level_percent": -18, "with_spin_orbit": {"net_spin_moment_μB_per_formula_unit": 1.22}, "without_it_on_the_same_k_points": {"net_spin_moment_μB_per_formula_unit": 1.23}}, "ground_state": {"method": "r²SCAN", "program": "dft", "energy_above_hull_meV_per_atom": 0}, "notes_on_the_results": {"notes": ["The polarisation is averaged over about 0.1 eV, and is negative since it favours the minority spin.", "The magnetic order is undecided, since a rougher run with opposed spins, which are slight within the atomic spheres, ended near or below parallel spins and wasn't followed up. The values are for the lowest of the other states. DFT often gives a metal weak moments that the real one lacks, so this one's may not be real.", "No state is clearly lower than this one, of those found from eight collinear starts. One rougher run, whose opposed spins are slight within the atomic spheres, ended 1.0 meV per Ni above parallel spins, and isn't counted among the other states."]}}